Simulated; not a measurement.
{"formula": "AlN", "space_group": "F-43m", "property": "the optical frequencies, with the atoms that move in each", "method": {"name": "lattice dynamics at Γ, starting from the crystal as relaxed in vdW-DF3-opt2", "program": "VASP 6.6.1", "run_in": "vdW-DF3-opt2", "as_run": ["VASP calculated the vibrations at Γ from displacements in vdW-DF3-opt2, for the relaxed crystal."], "in_general": "The harmonic frequencies at the zone centre of the primitive cell are calculated in the ground state's own method and magnetic order, for a metal or an insulator. They leave out the longitudinal shift, anharmonicity and the rest of the zone, so they can't show that a crystal is stable. Against 15 or more crystals' measurements, r²SCAN's and HSE06's highest frequency was typically 2 or 3% off, more if soft. Our DFT code gives the force constants, or VASP the forces on displaced atoms, from which our own scripts take them. The scripts impose the crystal's symmetry and the acoustic sum rule, and find the modes."}, "notes": ["VASP calculated the vibrations at Γ from displacements in vdW-DF3-opt2, for the relaxed crystal."], "values": {"lowest_optical_vibration_at_Γ_in_cm⁻¹": 650, "highest_vibration_at_Γ_without_the_longitudinal_shift_in_cm⁻¹": 650}, "structure": {"cell": {"a": 4.386}, "sites": [["Al", "4a", 0, 0, 0], ["N", "4c", 0.25, 0.25, 0.25]], "relaxed_in": "vdW-DF3-opt2", "starting_structure": "a calculated one from the Materials Cloud three-dimensional crystals database, as copied in the data set Massive Atomic Diversity"}, "notes_on_the_results": {"notes": ["Optical vibrations at Γ in cm⁻¹: 650 (×3). Its kinetic energy is 66% N and 34% Al. In a polar crystal these are the transverse frequencies.", "Each element's frequency in cm⁻¹, if one of its atoms moved in every primitive cell, all in step, with the other atoms held, as a root mean square over sites and directions: Al 380 and N 528. That leaves out the forces between an atom and its own copies, the nearest 3.1 Å away, so an atom that moved alone could be far faster. The root mean square of all the frequencies at Γ, with the three acoustic ones as zero, is 460 cm⁻¹."]}, "run_times": {"this_calculation": ["VASP, vdW-DF3-opt2 forces in one displaced cell for Γ phonons, 2 runs (2 atoms, 432 k-points): 12 to 16 s each on 16 vCPUs."]}}